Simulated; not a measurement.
{"formula": "GaAl2CrS6", "space_group": "C2/c", "property": "magnetic ground state among collinear orders", "method": {"name": "r²SCAN", "program": "dft", "known_error": "On insulators without a U in our tests, it told rightly whether a magnet has a net moment or is an antiferromagnet in 124 of 135, missed measured ordered moments by 0.4 μB on average, and gave an order to 9 of 22 that really have none. Its competing phases and elements may have used any of our builds. Put on one zero, their energies agreed within 0.13 meV per atom in nine of ten, but about one magnetic run in fifty ended in another state."}, "notes": ["The moments are spins alone, and a site's is that within a sphere whose radius is about 0.4 of its atom's shortest bond.", "A label such as S1 counts that element's sites, in the structure's order."], "caution": "Some of these results are doubtful; see the notes after them.", "structure": {"cell": {"a": 11.689, "b": 10.721, "c": 6.199, "beta": 100.99}, "sites": [["Ga", "4e", 0, 0.2355, 0.25], ["Al", "8f", 0.1871, 0.0927, 0.7997], ["Cr", "4e", 0, 0.5885, 0.25], ["S", "8f", 0.1106, 0.4149, 0.1216], ["S", "8f", 0.1201, 0.2632, 0.6064], ["S", "8f", 0.1309, 0.0853, 0.124]], "relaxed_in": "r²SCAN", "starting_structure": "a calculated one from the Alexandria database"}, "values": {"magnetic_order": "ferromagnetic", "kind_of_order_is_decided_in_this_method": false, "net_moment_μB_per_formula_unit": 3.0, "magnetisation_T": 0.18, "site_moments_μB": {"Cr": 2.75, "S1": -0.05}, "list_of_orders": [{"order": "spins opposed in none of the Cr–Cr pairs at 3.63 Å and half at 6.99 Å", "energy_meV_per_magnetic_atom": -0.4}, {"order": "spins opposed in none of the Cr–Cr pairs at 3.63 Å and all at 6.99 Å", "energy_meV_per_magnetic_atom": -0.3}, {"order": "parallel spins", "energy_meV_per_magnetic_atom": 0}, {"order": "spins opposed in half of the Cr–Cr pairs at 3.63 Å and all at 6.99 Å", "energy_meV_per_magnetic_atom": 0.6}, {"order": "spins opposed in all of the Cr–Cr pairs at 3.63 Å and all at 6.99 Å", "energy_meV_per_magnetic_atom": 12.9}]}, "ground_state": {"method": "r²SCAN", "program": "dft", "energy_above_hull_meV_per_atom": 82}, "notes_on_the_results": {"notes": ["By their coarse meshes of k-points, the list's energies can be several meV off.", "The magnetic order is undecided, since the lowest states are too close to rank with confidence. One of them has opposed spins and no net moment, and the values are for another.", "No state is clearly lower than this one, of those found from ten collinear starts. The list's distances and energies, per Cr, are from rougher runs with fewer k-points, on the structure relaxed from parallel spins. With the full k-points, and relaxed only where that promised a gain, the best other state lies 0.2 meV per Cr lower. That is so slight that parallel spins are shown by convention. In the rougher runs, an opposed order at +0.6 meV per Cr has a gap in r²SCAN that is 0.15 eV wider than parallel spins'. The list leaves out further states, from +1.4 up.", "Without a U, the gap in r²SCAN of a compound with moments on an open d shell can be several times too narrow."]}}